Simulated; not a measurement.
{"formula": "C14H15BrN2O", "space_group": "P-1", "property": "band gap", "method": {"name": "HSE06, without phonons or spin–orbit coupling, but for the values that name the coupling", "program": "dft", "known_error": "In our tests on crystals of molecules or rare-gas atoms, HSE06's gap was 2 to 4.6 eV narrower than our G₀W₀'s and 3.8 narrower than one measured band gap, though 0.3 above one edge of absorption."}, "notes": ["HSE06's band edges were sought on its k-mesh, at points where the ground state's bands lie at or near their edges, and where its own levels pointed to a narrower gap. So a place that symmetry doesn't fix is usually taken from those bands, and is only rough.", "Coordinates of k are in the reciprocal axes of the conventional cell."], "structure": {"cell": {"a": 7.057, "b": 9.321, "c": 10.123, "alpha": 97.9, "beta": 98.76, "gamma": 108.62}, "sites": [["C", "2i", -0.0056, 0.4912, 0.1713], ["C", "2i", 0.0229, 0.3508, 0.1692], ["C", "2i", 0.0259, 0.8544, 0.229], ["C", "2i", 0.0746, 0.6045, 0.2905], ["C", "2i", 0.0862, 0.7618, 0.3233], ["C", "2i", 0.1284, 0.3201, 0.2852], ["C", "2i", 0.1859, 0.5737, 0.4056], ["C", "2i", 0.2016, 0.8173, 0.4542], ["C", "2i", 0.2111, 0.4312, 0.4046], ["C", "2i", 0.2349, 0.1154, 0.9417], ["C", "2i", 0.341, 0.3239, 0.8186], ["C", "2i", 0.3767, 0.7243, 0.6414], ["C", "2i", 0.457, 0.2153, 1.0016], ["C", "2i", 0.4736, 0.7125, 0.1173], ["H", "2i", 0.0382, 0.7377, 0.9233], ["H", "2i", 0.0849, 0.4848, 0.9186], ["H", "2i", 0.1447, 0.2079, 0.2808], ["H", "2i", 0.1415, 0.0969, 0.0181], ["H", "2i", 0.221, 0.0017, 0.8857], ["H", "2i", 0.2928, 0.4068, 0.4935], ["H", "2i", 0.2819, 0.7305, 0.716], ["H", "2i", 0.3257, 0.3222, 0.7093], ["H", "2i", 0.3481, 0.4382, 0.8679], ["H", "2i", 0.3371, 0.6092, 0.0875], ["H", "2i", 0.4418, 0.7963, 0.1893], ["H", "2i", 0.4238, 0.6244, 0.6456], ["H", "2i", 0.4524, 0.8513, 0.9601], ["H", "2i", 0.5129, 0.8283, 0.6653], ["H", "2i", 0.464, 0.3047, 0.0866], ["O", "2i", 0.1506, 0.9763, 0.2145], ["N", "2i", 0.1674, 0.2023, 0.8455], ["N", "2i", 0.2613, 0.7064, 0.5052], ["Br", "2i", 0.2696, 0.0119, 0.5623]], "relaxed_in": "r²SCAN+rVV10", "starting_structure": "a measured one from the Crystallography Open Database"}, "values": {"band_gap_eV": 4.15, "gap_type": "indirect", "valence_top_at": "zone-boundary point k = (0, 0.5, 0)", "conduction_bottom_at": "zone-boundary point k = (−0.5, 0.5, 0.5)", "least_direct_gap_eV": 4.19, "least_direct_gap_at": "near k = (−0.24, 0.28, 0.49)", "band_gap_with_spin_orbit_eV": 4.15}, "ground_state": {"method": "r²SCAN+rVV10", "program": "dft", "energy_above_hull_meV_per_atom": 207, "band_gap_eV": 3.42, "magnetic_order": "none"}, "notes_on_the_results": {"notes": ["Spin–orbit coupling doesn't change the gap in r²SCAN on this structure, and so is taken not to change HSE06's.", "The remaining notes are on the crystal's structure and ground state.", "Its volume ends 6% smaller than in the measured structure from which it began. The calculation leaves out thermal and zero-point expansion."]}, "run_times": {"this_property": ["HSE06 single point with band energies (66 atoms, 12 k-points, bands at 7 k-points): 35 s on 32 vCPUs (Intel Xeon).", "r²SCAN single point, 2 runs (66 atoms): 13 s (18 k-points) and 28 s (72 k-points) on 16 vCPUs (Intel Xeon).", "r²SCAN single point with band energies, 3 runs (66 atoms, 18 k-points): from 12 s (bands at 15 k-points) to 43 s (bands at 78 k-points) on 16 vCPUs (Intel Xeon), summing to 79 s.", "r²SCAN+SOC single point with band energies (66 atoms, 18 k-points, with a search for the band edges over many further k-points): 38 s on 16 vCPUs (Intel Xeon).", "Together these used 61 vCPU-minutes.", "Of these, the runs added for a study of the band edges with spin–orbit coupling (methods run: r²SCAN, r²SCAN+SOC) used 42 vCPU-minutes.", "A calculation may also rest on runs that weren't added for it."]}}